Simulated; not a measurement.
{"formula": "C12H28Br12Cu6N4Pb", "space_group": "R-3", "property": "Bader charges", "method": {"name": "r²SCAN+rVV10, with Bader's analysis of the density", "program": "our DFT code", "known_error": "In our tests on over 100 crystals, our DFT code's and VASP's mean charges of an element differed by 0.01 e in the median, and by about 0.3 e at most, in perchlorates, where our DFT code's match a calculation with all the electrons."}, "notes": ["Sites are numbered by element in the order of the structure's list, and are given only where an element's atoms differ by 0.05 e or more.", "A Bader charge is not an oxidation state: in a salt it's usually smaller, and in an alloy it also counts how the atoms share the space.", "Our own script averages the atoms' charges, and gives any maximum of the density on a bond between two like atoms of a non-metal or metalloid to those atoms.", "The values leave out spin–orbit coupling.", "The remaining notes are on the crystal's structure and ground state.", "r²SCAN binds monovalent Cu in halides too weakly against divalent Cu and the metal, by 0.3 to 0.5 eV for each Cu atom in our tests against measurement. So it makes the real CuCl, CuBr and CuI unstable, and halides with less Cu too stable.", "r²SCAN+rVV10 puts Cu's and Ag's filled d levels too high, so such a compound's gap is typically 0.6 to 1.1 eV too narrow, and can close.", "With spin–orbit coupling a gap in r²SCAN+rVV10 is usually too narrow, so it needn't be nearer the real one than the gap without."], "caution": "The crystal's structure or ground state is in some doubt; see the notes after the results.", "values": {"mean_charges_e": {"N": -1.07, "H": 0.15, "Pb": 1.19, "Cu": 0.5, "C": 0.25, "Br": -0.61}, "charges_of_unlike_sites_e": {"H1": 0.48, "H2": 0.47, "H3": 0.1, "H4": 0.1, "H5": 0.1, "H6": 0.11, "Br1": -0.65, "Br2": -0.56}, "mean_basin_volumes_Å3": {"N": 8.3, "H": 5.3, "Pb": 25.5, "Cu": 14.2, "C": 7.8, "Br": 35.3}}, "structure": {"cell": {"a": 11.168, "c": 22.587}, "sites": [["N", "6c", 0, 0, 0.1974], ["N", "6c", 0, 0, 0.3073], ["H", "6c", 0, 0, 0.1517], ["H", "6c", 0, 0, 0.3529], ["H", "18f", 0.0053, 0.1903, 0.1989], ["H", "18f", -0.0195, 0.8032, 0.6977], ["H", "18f", 0.0576, 0.2106, 0.694], ["H", "18f", 0.0423, 0.2049, 0.7982], ["Pb", "3a", 0, 0, 0], ["Cu", "18f", 0.074, 0.226, 0.5311], ["C", "18f", 0.0575, 0.9118, 0.7816], ["C", "18f", 0.0517, 0.9066, 0.7139], ["Br", "18f", 0.0287, 0.8053, 0.0834], ["Br", "18f", 0.0763, 0.2353, 0.4231]], "relaxed_in": "r²SCAN+rVV10", "starting_structure": "a measured one from the Crystallography Open Database"}, "ground_state": {"method": "r²SCAN+rVV10", "program": "our DFT code", "energy_above_hull_meV_per_atom": 115, "magnetic_order": "none"}, "notes_on_the_results": {"notes": ["The remaining notes are on the crystal's structure and ground state.", "Its volume ends 5% smaller than in the measured structure from which it began.", "The ground state's band edges weren't searched for again with spin–orbit coupling, so its gap with that may be too wide."]}, "run_times": {"this_property": ["Our DFT code, r²SCAN+rVV10 single point with Bader charges (63 atoms, 4×4×4 k-mesh): 32 s on 16 vCPUs (AMD EPYC)."]}}